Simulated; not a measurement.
{"formula": "Pb2SmAl3O8", "space_group": "Pn-3m", "property": "elastic stiffness", "method": {"name": "r²SCAN, from the stresses under strains of about 1% with the atoms relaxed, at 0 K", "program": "our DFT code", "known_error": "In our tests of r²SCAN on semiconductors and insulators without moments, the bulk modulus was typically 6% from the measured one (167 crystals), and the shear modulus 4%, mostly too high (57)."}, "notes": ["The constants are the independent ones, in Voigt's notation.", "The first three moduli are a polycrystal's, as Hill's means of Reuss's and Voigt's bounds, and they give the sound speeds and the Debye temperature. The hydrostatic bulk modulus is a single crystal's, in the limit of zero pressure. The minimum conductivity is Cahill's estimate of what vibrations alone would carry in the same solid fully disordered, at high temperature, and isn't the crystal's.", "An elastically stable crystal can still have unstable vibrations.", "With 4f held in the core, any softening from those electrons' order or their response to a strain is left out. In our tests on 19 such crystals of trivalent lanthanides, eight of them elements, the bulk modulus was typically 4% from the measured one.", "The values leave out spin–orbit coupling.", "The remaining notes are on the crystal's structure and ground state.", "Sm is calculated as trivalent, with its 4f electrons held in the core, so their moment and levels are left out. Its PAW file is pslibrary's, regenerated with an added f projector that was set by agreement with VASP.", "Sm's empty 4f level may really lie below the conduction band, and narrow the gap.", "The gap in r²SCAN is usually too narrow, unless a real 4f level lies inside it.", "With spin–orbit coupling a gap in r²SCAN is usually too narrow, so it needn't be nearer the real one than the gap without.", "The ground state's values with spin–orbit coupling are our DFT code's without it, plus the changes that VASP finds in r²SCAN, since our DFT code can't add it with our PAW files that hold 4f electrons in the core."], "caution": "The crystal's structure or ground state is in some doubt; see the notes after the results.", "values": {"bulk_modulus_GPa": 108, "shear_modulus_GPa": 50.8, "young_modulus_GPa": 132, "poisson_ratio": 0.3, "elastically_stable": true, "elastic_constants_GPa": {"C11": 152, "C12": 85.9, "C44": 67.7}, "density_g_per_cm3": 5.98, "hydrostatic_bulk_modulus_GPa": 108, "bulk_modulus_bounds_GPa": [108, 108], "shear_modulus_bounds_GPa": [47.7, 53.9], "universal_anisotropy_index": 0.64, "bulk_over_shear_modulus": 2.13, "young_moduli_along_x_y_z_GPa": [90.2, 90.2, 90.2], "linear_compressibilities_along_x_y_z_per_TPa": [3.09, 3.09, 3.09], "longitudinal_sound_speed_km_per_s": 5.42, "transverse_sound_speed_km_per_s": 2.91, "mean_sound_speed_km_per_s": 3.25, "debye_temperature_K": 390, "minimum_lattice_thermal_conductivity_W_per_m_K": 1.0}, "structure": {"origin_choice": 2, "cell": {"a": 9.506}, "sites": [["Pb", "8e", 0.3832, 0.3832, 0.3832], ["Sm", "4b", 0, 0, 0], ["Al", "12f", 0.5, 0.25, 0.75], ["O", "8e", 0.1404, 0.1404, 0.1404], ["O", "24k", 0.0928, 0.0928, 0.7642]], "relaxed_in": "r²SCAN", "starting_structure": "a measured one from the Crystallography Open Database"}, "ground_state": {"method": "r²SCAN", "program": "our DFT code", "energy_above_hull_meV_per_atom": 18, "magnetic_order_without_4f_moments": "none"}, "notes_on_the_results": {"notes": ["The remaining notes are on the crystal's structure and ground state.", "The ground state's band edges weren't searched for again with spin–orbit coupling, so its gap with that may be too wide."]}, "run_times": {"this_property": ["Our DFT code, r²SCAN relaxation in a fixed cell for the elastic constants, 3 runs (56 atoms, 3×3×3 k-mesh): from 13 s (2 steps) to 35 s (6 steps) on 16 vCPUs (AMD EPYC), summing to 82 s."]}}